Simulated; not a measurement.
{"title": "On HfF₄(100), one Hf atom takes 2 Cl in exchange for the surface's halide", "sort": "ligand exchange", "process": "A model of a step in thermal atomic layer etching. Materials and reagents are varied systematically, so this pair needn't be a known or workable etch.", "surface": "HfF₄(100). The reacting atom is one of the top Hf atoms, chosen for its low coordination. It starts with 6 F as neighbours, of which 1 F is terminal.", "notation": "Each energy is that of its equation's right side less the left, so it's negative where energy is released. What isn't in square brackets is a gas.", "series": [{"series": "On fluorides and fluorinated surfaces, a metal atom takes 2 Cl in exchange for the surface's halide", "what_changes": "the surface", "here": "HfF₄(100)"}, {"series": "On surfaces of HfF₄, a metal atom takes 2 Cl in exchange for the surface's halide", "what_changes": "the face or the site", "here": "HfF₄(100)"}, {"series": "On HfF₄(100), one Hf atom takes 2 of an anionic ligand in exchange for the surface's halide", "what_changes": "the ligand", "here": "Cl"}, {"series": "On HfF₄(100), one Hf atom takes one Cl after another", "what_changes": "their number", "here": 2}], "method": {"slab": "The slab was cut from the crystal, at r²SCAN+rVV10's lattice, as a stoichiometric and nonpolar one whose ending the learned potential PET-MAD chose. Both its sides were relaxed in r²SCAN+rVV10 before its lowest atoms were held. For this record DFT relaxed all but the 54 held atoms of the slab's 160 (Hf₃₂F₁₂₈), in a periodic cell of 12.51 by 12.51 Å at 104° (1.52 nm²) that is 32.5 Å high.", "dft": "Plane-wave PAW DFT in our DFT code, with a cutoff of 570 eV (around which the plane waves fade out), the Γ point alone, Gaussian smearing of 0.02 eV and a dipole correction. Each gas is one molecule in a box, at the same cutoff. Structures were converged on r²SCAN+rVV10's own forces, to 0.03 eV/Å unless a doubt says otherwise, by our optimiser, in which a learned potential only chooses the next point. Each energy is then a single point with a search for lower electronic states, magnetic ones included. The values in HSE06-D3(BJ), rev-vdW-DF2, RPBE and ωB97M-V are such single points on r²SCAN+rVV10's structures, and not those methods' own minima or saddles. RPBE has no dispersion term, so can put a state that dispersion binds, as it does a large adsorbed molecule, far too high.", "search": "Each changed surface was searched with the potential PET-MAD-S 1.6, learned from r²SCAN without spin, with D3(BJ) added, in 144 to 480 relaxations from random starts, short hot dynamics, ligands placed anew and hops of anions. Only forms in which every ligand is whole and bonded to the reacting atom, and no other metal atom has moved by over 1.6 Å, were counted. Those counts include a deeper search, from new starts and with more moves of anions, for the surface with 2 Cl on its Hf atom and 2 F fewer and the surface without its Hf atom and 4 F. The vacancy was also searched without the limit on moves, which gained 0.1 eV at most. Molecules' shapes and spins were searched with the learned potential OrbMol-v2. DFT relaxed the lowest one or few of each, and its own lowest is given. A lower form may exist.", "crystal": "The bulk crystal is HfF₄ in the space group C2/c, relaxed in r²SCAN+rVV10, with a 3×3×4 mesh of k-points."}, "known_errors": ["This sort missed our check against the temperatures at which chlorosilanes and TiCl₄ begin to etch fluoride powders, which tests only an order. Over 17 cases, the energy of an atom's whole removal from one flat face in r²SCAN+rVV10 put 28 of 38 like pairs (74%) in the measured order, where the mark was 75% and chance gives 50%. Those cases rest on seven slabs, and no other ligand or sort of surface was tested.", "A search with twice the effort and another seed led DFT to a form of one of the changed surfaces over 0.1 eV lower in 11 of 46 repeated cases (by up to 1.33 eV). Those repeats were made without any deeper search. On halides, slabs with 1.5 to 2.1 times the atoms changed 12 cases' energies by 0.076 eV on average (2.1% of their mean size), and by at most 0.22. VASP, on the same structures and where it found the same total moments, changed 26 cases' energies by 0.035 eV on average (1.3% of their mean size), and by at most 0.18. A finer k-mesh changed 24 cases' energies by 0.007 eV on average (0.2% of their mean size), and by at most 0.08.", "With two or more ligands on the atom, one search alone can miss a far lower form. ", "Molecules and crystals passed our check of the changes between like cases, against measured or tabulated enthalpies, which include the vibrations that these energies lack. r²SCAN+rVV10's mean errors, with their shares of the enthalpies' mean size, were 0.17 eV (5%) for 19 sublimations of halides, 0.10 eV (9%) for 13 gaseous dimers and adducts, 0.31 eV (33%) for 9 gas reactions that each exchange two to four F for Cl (half of it from InF₃ alone) and 0.33 eV (35%) for 4 reactions that form gaseous acetylacetonates. In the first two groups its values mostly lie above the enthalpies. On r²SCAN+rVV10's structures the four shares were 4, 8, 50 and 52% in HSE06-D3(BJ); 11, 10, 39 and 46% in rev-vdW-DF2; 43, 42, 41 and 53% in RPBE; 4, 5, 35 and 24% in ωB97M-V.", "Energies are electronic ones, extrapolated to no smearing, with no zero-point, thermal or entropy terms and no spin–orbit coupling. They hold for this slab and coverage, and the slab's size wasn't varied for this case.", "These are differences between minima. No barrier was calculated, nor any decomposition of the ligands, and each gas is the one written molecule, though some would condense or form larger ones."], "values": [{"quantity": "energy to take up the last ligand from its acid", "definition": "[the surface with 1 Cl on its Hf atom and 1 F fewer] + HCl → [the surface with 2 Cl on its Hf atom and 2 F fewer] + HF", "eV": {"r²SCAN+rVV10": 0.36, "HSE06-D3(BJ)": 0.26, "rev-vdW-DF2": 0.4, "RPBE": 0.61, "ωB97M-V": 0.31}, "agreement": "The 4 methods with dispersion agree on the sign, and span 0.14 eV, or 39% of r²SCAN+rVV10's value. RPBE, without dispersion, has the same sign as r²SCAN+rVV10."}, {"quantity": "energy for the atom to leave with its ligands", "definition": "[the surface with 2 Cl on its Hf atom and 2 F fewer] → [the surface without its Hf atom and 4 F] + HfF₂Cl₂", "eV": {"r²SCAN+rVV10": 3.41, "HSE06-D3(BJ)": 3.06, "rev-vdW-DF2": 2.46, "RPBE": 0.27, "ωB97M-V": 3.52}, "agreement": "The 4 methods with dispersion agree on the sign, and span 1.06 eV, or 31% of r²SCAN+rVV10's value. RPBE, without dispersion, has the same sign as r²SCAN+rVV10."}, {"quantity": "energy for the atom to leave as its plain halide", "definition": "[the starting surface] → [the surface without its Hf atom and 4 F] + HfF₄", "eV": {"r²SCAN+rVV10": 3.65, "HSE06-D3(BJ)": 3.23, "rev-vdW-DF2": 2.69, "RPBE": 0.81, "ωB97M-V": 3.69}, "agreement": "The 4 methods with dispersion agree on the sign, and span 1.00 eV, or 27% of r²SCAN+rVV10's value. RPBE, without dispersion, has the same sign as r²SCAN+rVV10."}, {"quantity": "energy of the whole removal from this site", "definition": "[the starting surface] + 2 HCl → [the surface without its Hf atom and 4 F] + HfF₂Cl₂ + 2 HF", "eV": {"r²SCAN+rVV10": 4.01, "HSE06-D3(BJ)": 3.48, "rev-vdW-DF2": 3.11, "RPBE": 1.24, "ωB97M-V": 4.05}, "agreement": "The 4 methods with dispersion agree on the sign, and span 0.94 eV, or 23% of r²SCAN+rVV10's value. RPBE, without dispersion, has the same sign as r²SCAN+rVV10."}, {"quantity": "energy of the whole removal from the bulk crystal", "definition": "[one Hf atom's share of the bulk crystal] + 2 HCl → HfF₂Cl₂ + 2 HF", "eV": {"r²SCAN+rVV10": 3.09, "HSE06-D3(BJ)": 2.63, "rev-vdW-DF2": 2.39, "RPBE": 0.91, "ωB97M-V": 3.14}, "agreement": "The 4 methods with dispersion agree on the sign, and span 0.75 eV, or 24% of r²SCAN+rVV10's value. RPBE, without dispersion, has the same sign as r²SCAN+rVV10."}, {"quantity": "energy to take up the last ligand from another reagent", "definition": "[the surface with 1 Cl on its Hf atom and 1 F fewer] + SiCl₄ → [the surface with 2 Cl on its Hf atom and 2 F fewer] + SiFCl₃", "eV": {"r²SCAN+rVV10": -0.18, "HSE06-D3(BJ)": -0.17, "rev-vdW-DF2": -0.08, "RPBE": 0.15, "ωB97M-V": -0.21}, "agreement": "The 4 methods with dispersion agree on the sign, and span 0.13 eV, or 72% of r²SCAN+rVV10's value. RPBE, without dispersion, has the opposite sign to r²SCAN+rVV10."}, {"quantity": "energy of the whole removal from this site by that reagent", "definition": "[the starting surface] + 2 SiCl₄ → [the surface without its Hf atom and 4 F] + HfF₂Cl₂ + 2 SiFCl₃", "eV": {"r²SCAN+rVV10": 2.93, "HSE06-D3(BJ)": 2.61, "rev-vdW-DF2": 2.15, "RPBE": 0.31, "ωB97M-V": 3.01}, "agreement": "The 4 methods with dispersion agree on the sign, and span 0.86 eV, or 29% of r²SCAN+rVV10's value. RPBE, without dispersion, has the same sign as r²SCAN+rVV10."}], "notes": ["In the search for the surface with 2 Cl on its Hf atom and 2 F fewer, the learned potential met a form 0.12 eV below its own lowest, in which a ligand was no longer bonded to the reacting atom, and which DFT didn't calculate. That form was passed over, so the state may be metastable."], "states": {"about": "All of these are r²SCAN+rVV10's, unless a key names another method. An atom's number is its place in the cell, and a bonded neighbour is any atom within about 1.3 times the sum of the covalent radii. A slab's gap and edges are those of the whole thin slab at its k-points, surface states and underside included, so they aren't the material's own. Where a molecule has no bound empty level, its LUMO is a state of its box. The dipole is the whole cell's, and is positive where its positive end is on top. Numbers differ from state to state. Positions are those of the reacting atom, its ligands and their bonded neighbours, or of the atoms around a vacancy, with the vacuum along +z.", "each": [{"state": "the starting surface", "formula": "Hf₃₂F₁₂₈", "bonded_neighbours_Å": {"Hf30": "F148 1.87, F128 2.01, F134 2.02, F117 2.02, F139 2.04, F109 2.11"}, "bonds_that_tie_it_to_the_surface_Å": {"Hf30": [2.01, 2.02, 2.02, 2.04, 2.11]}, "bader_charges_e": {"Hf30": 2.91}, "gap_eV": {"r²SCAN+rVV10": 6.05, "HSE06-D3(BJ)": 7.61}, "band_edges_from_the_vacuum_eV": {"r²SCAN+rVV10": {"highest_filled": -10.83, "lowest_empty": -4.78}, "HSE06-D3(BJ)": {"highest_filled": -11.99, "lowest_empty": -4.38}}, "dipole_e_Å": 0.0, "positions_Å": "Hf30 4.20 6.51 17.83; F109 5.38 6.00 16.17; F117 4.10 4.52 18.15; F128 5.95 7.34 18.35; F134 3.69 8.34 17.14; F139 2.76 6.08 16.46; F148 3.32 6.80 19.46"}, {"state": "the surface with 1 Cl on its Hf atom and 1 F fewer", "formula": "Hf₃₂ClF₁₂₇", "other_starts_relaxed_by_dft_lie_higher_by_eV": [0.26, 0.26, 0.32], "bonded_neighbours_Å": {"Hf30": "F128 2.00, F134 2.02, F117 2.02, F139 2.03, F109 2.11, Cl160 2.30"}, "bonds_that_tie_it_to_the_surface_Å": {"Hf30": [2.0, 2.02, 2.02, 2.03, 2.11]}, "ligands'_bonds_to_metal_atoms_Å": ["Cl: Cl160–Hf30 2.30"], "rise_from_its_starting_place_Å": 0.0, "bader_charges_e": {"Hf30": 2.82, "Cl160": -0.57}, "gap_eV": {"r²SCAN+rVV10": 4.67, "HSE06-D3(BJ)": 5.77}, "dipole_e_Å": 0.05}, {"state": "the surface with 2 Cl on its Hf atom and 2 F fewer", "formula": "Hf₃₂Cl₂F₁₂₆", "other_starts_relaxed_by_dft_lie_higher_by_eV": [0.13, 0.17, 0.17, 0.26], "bonded_neighbours_Å": {"Hf30": "F133 2.11, F138 2.11, F127 2.14, F141 2.19, F144 2.22, Cl160 2.32, Cl159 2.39"}, "bonds_that_tie_it_to_the_surface_Å": {"Hf30": [2.11, 2.11, 2.14, 2.19, 2.22]}, "ligands'_bonds_to_metal_atoms_Å": ["Cl: Cl159–Hf30 2.39", "Cl: Cl160–Hf30 2.32"], "rise_from_its_starting_place_Å": 0.07, "bader_charges_e": {"Hf30": 2.75, "Cl159": -0.63, "Cl160": -0.58, "sum over the ligands": -1.21}, "gap_eV": {"r²SCAN+rVV10": 4.08, "HSE06-D3(BJ)": 5.14}, "band_edges_from_the_vacuum_eV": {"r²SCAN+rVV10": {"highest_filled": -8.87, "lowest_empty": -4.78}, "HSE06-D3(BJ)": {"highest_filled": -9.52, "lowest_empty": -4.37}}, "dipole_e_Å": 0.0, "positions_Å": "Hf30 4.27 6.50 17.90; F127 5.39 6.10 16.12; F133 3.57 8.28 17.02; F138 2.85 6.00 16.42; F141 5.74 8.11 18.12; F144 3.37 4.51 18.31; Cl159 6.09 5.34 18.92; Cl160 3.02 7.10 19.76"}, {"state": "HCl", "formula": "HCl", "bonded_neighbours_Å": {"H1": "Cl2 1.28"}, "bader_charges_e": {"H1": 0.29, "Cl2": -0.29}}, {"state": "HF", "formula": "HF", "bonded_neighbours_Å": {"H1": "F2 0.92"}, "bader_charges_e": {"H1": 0.72, "F2": -0.72}}, {"state": "the surface without its Hf atom and 4 F", "formula": "Hf₃₁F₁₂₄", "other_starts_relaxed_by_dft_lie_higher_by_eV": [0.05, 0.13, 0.31], "bonded_neighbours_Å": {"F136": "Hf30 1.91", "F115": "Hf24 1.88", "Hf21": "F126 1.88, F138 1.89, F108 2.01, F109 2.11, F125 2.13, F112 2.14", "Hf24": "F115 1.88, F140 1.89, F141 2.03, F116 2.07, F121 2.11, F130 2.13", "Hf29": "F143 1.86, F129 2.03, F123 2.05, F128 2.06, F127 2.06, F137 2.08", "Hf22": "F52 2.02, F50 2.03, F112 2.04, F53 2.04, F45 2.08, F118 2.08, F111 2.09", "F126": "Hf21 1.88", "Hf25": "F139 1.88, F131 1.91, F122 2.13, F141 2.14, F117 2.15, F114 2.16, F108 2.20"}, "gap_eV": {"r²SCAN+rVV10": 5.8, "HSE06-D3(BJ)": 7.39}, "dipole_e_Å": -0.1, "positions_Å": "Hf21 -1.84 -3.47 17.81; Hf22 -2.16 -6.42 15.01; Hf24 2.93 2.53 17.92; Hf25 -0.41 0.39 17.89; Hf29 2.57 10.26 16.90; F115 2.97 4.06 19.01; F126 -1.27 -4.56 19.22; F136 2.88 6.15 16.21"}, {"state": "HfF₂Cl₂", "formula": "HfCl₂F₂", "bonded_neighbours_Å": {"Hf1": "F3 1.87, F2 1.87, Cl5 2.31, Cl4 2.31"}, "bader_charges_e": {"Hf1": 2.6, "F2": -0.68, "F3": -0.68, "Cl4": -0.62, "Cl5": -0.62}, "homo_lumo_gap_eV": {"r²SCAN+rVV10": 6.49, "HSE06-D3(BJ)": 7.46}, "positions_Å": "Hf1 7.90 8.15 7.96; F2 6.96 9.29 6.81; F3 6.66 7.28 9.06; Cl4 9.34 9.41 9.27; Cl5 9.07 6.59 6.72"}, {"state": "HfF₄", "formula": "HfF₄", "bonded_neighbours_Å": {"Hf1": "F5 1.89, F2 1.89, F4 1.89, F3 1.89"}, "bader_charges_e": {"Hf1": 2.78, "F5": -0.69}}, {"state": "SiCl₄", "formula": "SiCl₄", "bonded_neighbours_Å": {"Si1": "Cl3 2.02, Cl2 2.02, Cl5 2.02, Cl4 2.02"}, "bader_charges_e": {"Si1": 3.03, "Cl5": -0.76}}, {"state": "SiFCl₃", "formula": "SiCl₃F", "bonded_neighbours_Å": {"Si1": "F2 1.57, Cl3 2.01, Cl4 2.01, Cl5 2.01"}, "bader_charges_e": {"Si1": 3.14, "F2": -0.86, "Cl5": -0.76}}]}, "run_times": ["r²SCAN+rVV10 relaxation in our DFT code, with the learned potential PET-MAD choosing the steps, 18 runs (155 to 160 atoms): 59 to 168 s each on 16 vCPUs (AMD EPYC).", "r²SCAN+rVV10 single point in our DFT code, with a search for lower electronic states, 18 runs (155 to 160 atoms): 143 to 463 s each on 16 vCPUs (AMD EPYC, AMD EPYC 9755).", "search for low forms with the learned potential PET-MAD and D3(BJ), 5 runs (155 to 160 atoms): 1,530 to 5,680 s each on 16 vCPUs (AMD EPYC, Intel Xeon).", "search for low forms with the learned potential PET-MAD and D3(BJ), 3 runs (155 to 160 atoms): 2,916 to 3,122 s each on 32 vCPUs (AMD EPYC).", "rev-vdW-DF2 single point in our DFT code, with a search for lower electronic states, 5 runs (155 to 160 atoms): 68 to 221 s each on 16 vCPUs (AMD EPYC, Intel Xeon).", "RPBE single point in our DFT code, with a search for lower electronic states, 5 runs (155 to 160 atoms): 55 to 70 s each on 16 vCPUs (AMD EPYC).", "HSE06-D3(BJ) single point in our DFT code, with a search for lower electronic states, 3 runs (155 to 160 atoms): 26 to 29 s each on one H200.", "ωB97M-V single point in our DFT code, with a search for lower electronic states, 3 runs (155 to 160 atoms): 72 to 75 s each on one H200.", "HSE06-D3(BJ) single point in our DFT code, with a search for lower electronic states (160 atoms): 1,745 s on 16 vCPUs (Intel Xeon).", "a run of our DFT code that needed more memory (160 atoms): 2,093 s on 16 vCPUs (Intel Xeon).", "ωB97M-V single point in our DFT code, with a search for lower electronic states (160 atoms): 1,854 s on 32 vCPUs (AMD EPYC).", "search for a molecule's low forms with the learned potential OrbMol-v2, 6 runs (2 to 5 atoms): 9 to 19 s each on 8 vCPUs (AMD EPYC, Intel Xeon).", "r²SCAN+rVV10 relaxation of a molecule in our DFT code, with the learned potential OrbMol-v2 choosing the steps, 6 runs (2 to 5 atoms): 12 to 21 s each on 16 vCPUs (AMD EPYC).", "r²SCAN+rVV10 single point of a molecule in our DFT code, with a search for lower electronic states, 6 runs (2 to 5 atoms): 31 to 67 s each on 8 vCPUs (AMD EPYC).", "rev-vdW-DF2 single point of a molecule in our DFT code, with a search for lower electronic states, 6 runs (2 to 5 atoms): 18 to 26 s each on 8 vCPUs (AMD EPYC).", "RPBE single point of a molecule in our DFT code, with a search for lower electronic states, 6 runs (2 to 5 atoms): 9 to 17 s each on 8 vCPUs (AMD EPYC).", "HSE06-D3(BJ) single point of a molecule in our DFT code, with a search for lower electronic states, 4 runs (2 to 5 atoms): 17 to 28 s each on 8 vCPUs (AMD EPYC).", "ωB97M-V single point of a molecule in our DFT code, with a search for lower electronic states, 4 runs (2 to 5 atoms): 60 to 99 s each on 8 vCPUs (AMD EPYC).", "HSE06-D3(BJ) single point in our DFT code, with a search for lower electronic states (155 atoms): 26 s on one H100.", "ωB97M-V single point in our DFT code, with a search for lower electronic states (155 atoms): 77 s on one H100.", "HSE06-D3(BJ) single point of a molecule in our DFT code, with a search for lower electronic states (5 atoms): 11 s on one H100.", "ωB97M-V single point of a molecule in our DFT code, with a search for lower electronic states (5 atoms): 23 s on one H200.", "HSE06-D3(BJ) single point of a molecule in our DFT code, with a search for lower electronic states (5 atoms): 11 s on one H200.", "ωB97M-V single point of a molecule in our DFT code, with a search for lower electronic states (5 atoms): 17 s on one H100.", "r²SCAN+rVV10 single point of the bulk crystal in our DFT code, with a search for lower electronic states (30 atoms): 32 s on 16 vCPUs (AMD EPYC).", "rev-vdW-DF2 single point of the bulk crystal in our DFT code, with a search for lower electronic states (30 atoms): 13 s on 16 vCPUs (AMD EPYC).", "RPBE single point of the bulk crystal in our DFT code, with a search for lower electronic states (30 atoms): 12 s on 16 vCPUs (AMD EPYC).", "HSE06-D3(BJ) single point of the bulk crystal in our DFT code, with a search for lower electronic states (30 atoms): 26 s on one H200.", "ωB97M-V single point of the bulk crystal in our DFT code, with a search for lower electronic states (30 atoms): 43 s on one H200."]}